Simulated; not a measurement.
{"formula": "RbReO4", "space_group": "I4_1/a", "property": "surface energy and band edges", "of": {"face": "(0 0 1)", "termination": "2 O, with RbRe at 0.99 Å beneath it as cut"}, "method": {"name": "r²SCAN on a slab, with HSE06 for the band edges that are marked so", "program": "dft", "known_error": "In our tests on ten faces, ionisation energies were on average 0.4 eV off in HSE06 and 0.8 in r²SCAN, and up to 1.1 and 1.7 too low (MgO), and seven faces' affinities 0.3 and 0.4 eV off on average, and up to 0.9 and 1.2; the surface energy is untested."}, "notes": ["The cut breaks 11.5 Rb–O (2.91 Å) bonds per nm², for the two new faces together.", "The slab is bare and stoichiometric. A learned potential (PET-OMat) chose its cut and starting positions, from which r²SCAN relaxed it, with its middle held. A reconstruction may have been missed.", "The values leave out spin–orbit coupling.", "The remaining notes are on the crystal's structure and ground state.", "The gap in r²SCAN is typically 20 to 30% too narrow, by our tests."], "values": {"surface_energy_J_per_m2": 0.18, "ionisation_energy_eV": 7.89, "electron_affinity_eV": 3.16, "ionisation_energy_hse06_eV": 8.67, "electron_affinity_hse06_eV": 2.86, "gap_at_face_eV": 4.73, "tensile_surface_stress_averaged_over_directions_N_per_m": 0.2, "outer_atoms_move_out_from_slab_middle_A": {"O": -0.09}}, "structure": {"origin_choice": 2, "cell": {"a": 5.89, "c": 12.98}, "sites": [["Rb", "4a", 0, 0.25, 0.125], ["Re", "4b", 0, 0.25, 0.625], ["O", "16f", 0.1181, 0.0399, 0.7012]], "relaxed_in": "r²SCAN", "starting_structure": "a calculated one from the Materials Project", "slab": {"atoms": 36, "thickness_A": 19.5, "surface_cell": {"a": 5.89, "b": 5.89, "gamma": 90.0}}}, "ground_state": {"method": "r²SCAN", "program": "dft", "energy_above_hull_meV_per_atom": 0, "magnetic_order": "none"}, "run_times": {"this_property": ["The learned potential PET-OMat, first guess at the structure, which DFT may not use (12 atoms): 8 s on 4 vCPUs (AMD EPYC).", "The learned potential PET-OMat, screening and relaxations of candidate slabs, 3 runs (at most 128 atoms): from 1.7 min (1 face) to 13 min (15 faces) on 16 vCPUs (AMD EPYC), summing to 16 min.", "r²SCAN relaxation in a fixed cell, 8 runs (cell with vacuum): from 13 s (24 atoms, 9 k-points, 6 steps) to 42 s (36 atoms, 9 k-points, 6 steps) on 16 vCPUs (Intel Xeon), summing to 3.6 min.", "r²SCAN single point, 8 runs: from 9 s (12 atoms, 4×4×4 k-mesh) to 39 s (36 atoms, 4 k-points, cell with vacuum) on 4 vCPUs (Intel Xeon), summing to 3.1 min.", "r²SCAN single point, 7 runs (cell with vacuum): from 7 s (24 atoms, 12 k-points) to 33 s (36 atoms, 12 k-points) on 16 vCPUs, summing to 2.7 min.", "r²SCAN single point with band energies, 4 runs (cell with vacuum): from 25 s (36 atoms, 12 k-points, bands at 29 k-points) to 46 s (36 atoms, 16 k-points, bands at 38 k-points) on 16 vCPUs, summing to 2.6 min.", "r²SCAN single point with band energies (12 atoms, 32 k-points, bands at 1 k-point): 8 s on 4 vCPUs (Intel Xeon).", "HSE06 single point, 5 runs: from 13 s (12 atoms, 32 k-points) to 74 s (36 atoms, 4 k-points, cell with vacuum) on 16 vCPUs (Intel Xeon), summing to 3.1 min.", "Together these used 7.7 vCPU-hours.", "These runs were for 4 cuts of its faces together."]}}